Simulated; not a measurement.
{"title": "H(g) + F* → HF(g), at a surface Si atom at a step's edge on otherwise H-covered 4H-SiC(000-1) with bilayer steps", "sort": "abstraction by a radical", "process": "epitaxy on 4H-SiC from the vapour, or its doping, pretreatment or contamination", "equation": "H(g) + F* → HF(g)", "surface": "H-covered 4H-SiC(000-1) with bilayer steps: the face that ends in C, with a strip of the top bilayer, four zigzag chains wide, that runs along ⟨11-20⟩ and repeats every eight. The slab is two atomic layers thinner between the strips. The site is at the edge that ends in atoms with one dangling bond each. At the other edge, a top atom of Si is bonded to the lower terrace, and one of C bears two H. The terraces are far narrower than an off-axis wafer's, and only one of the polytype's two sorts of bilayer is on top. Each dangling bond bears H, except at the reacting site. The site is two neighbouring atoms of a step's edge (Si and Si), of which the first bears F and the second H. The step takes place at the first of those two atoms. In the equation, * marks a group on the surface.", "molecules": ["atomic hydrogen"], "series": [{"series": "abstraction by a radical, as the face changes (reaction: H(g) + F* → HF(g); crystal: 4H-SiC; cover of the other sites: H; other atom's group: H)", "what_changes": "the face", "here": "(000-1) with bilayer steps, at a surface Si atom at a step's edge"}, {"series": "abstraction by a radical, as the reaction changes (crystal: 4H-SiC; face: (000-1) with bilayer steps; cover of the other sites: H; other atom's group: H; at a surface Si atom at a step's edge)", "what_changes": "the reaction", "here": "H(g) + F* → HF(g)"}], "method": {"slab": "The slab has 6 atomic layers, and was built at the bulk's r²SCAN+rVV10 lattice constants. Its lowest two layers are held, as is the underside's ending of H. The top's reconstruction and cover were chosen, and weren't tested against others. For this record DFT relaxed all but the 96 held atoms of the slab's 232 (Si₈₀C₈₀H₇₁F), in a periodic cell of 12.30 by 21.30 Å at 90° (2.62 nm²) that is 20 Å high.", "dft": "Plane-wave PAW DFT in our DFT code, with a cutoff of 570 eV (around which the plane waves fade out), the single k-point (0.25, 0.25), Gaussian smearing of 0.02 eV and a dipole correction. Each gas is one molecule in a box, at the same cutoff. Structures were converged on r²SCAN+rVV10's own forces, to 0.03 eV/Å unless a doubt says otherwise, by our optimiser, in which a learned potential only chooses the next point. Each energy is then a single point with a search for lower electronic states, magnetic ones included. The values in HSE06-D3(BJ), rev-vdW-DF2, RPBE and ωB97M-V are such single points on r²SCAN+rVV10's structures, and not those methods' own minima or saddles. RPBE has no dispersion term, so can put a state that dispersion binds, as it does a large adsorbed molecule, far too high.", "search": "The radical was set down by rule at the most open site, and the path was sought in DFT from there. That came after searches with a learned potential had given no path. Each saddle has a negative curvature in DFT, and was followed down on both sides. Another path, or another reaction altogether, may exist.", "clusters": "A value “on a cluster” is the slab's in ωB97M-V, plus the named method's less ωB97M-V's on C3H10FSi, which is cut from each structure around the reacting atoms, with H on its 7 cut bonds. A gas is its own cluster. Those runs are our DFT code's, all-electron and scalar-relativistic, with the functionals in x2c-TZVPPall with added diffuse functions, and with no counterpoise correction. CCSD(T) is on restricted Hartree–Fock orbitals, with a frozen core and frozen natural orbitals, in x2c-TZVPPall, and MP2 adds the step to x2c-QZVPPall with diffuse functions, without extrapolating. Whatever the cluster leaves out, such as most of a molecule's binding by dispersion, stays the hybrid's. As a test of the cut, the change from r²SCAN+rVV10 to ωB97M-V in the barrier differs by 0.04 eV between cluster and slab, or 2% of that value.", "zero_point_terms": "They are harmonic, from the vibrations of 8 atoms at and around the reacting bonds, with all the others held. Each is for r²SCAN+rVV10's own states, and needn't suit a method whose value is between others.", "warnings": "The optimiser's points go through the program's interface for dynamics, which can warn of a trajectory's energy whenever the search jumps to an unrelated structure. A real change of electronic state at a given structure shows against its single point, and is then listed as a doubt."}, "known_errors": ["This sort of step missed our check against measurements. Against 3 measured activation energies for an H atom to take hydrogen from silicon or diamond, with zero-point terms added and the lowest of our mechanisms for each, r²SCAN+rVV10 was off by 0.15 eV on average (131% of their mean size), and too low in each. Most of that error is diamond's, as silicon has almost no barrier.", "On our structures, mostly of non-metals, VASP's single points repeated 133 of r²SCAN+rVV10's barriers to 0.008 eV on average (1% of their mean size), and 159 reaction energies to 0.012 eV (1%). A finer k-mesh moved such values by under 0.01 eV on average (under 1%), and by 0.17 eV at most.", "Energies are electronic ones, extrapolated to no smearing, with no zero-point, thermal or entropy terms and no spin–orbit coupling. They hold for this slab and coverage, and the slab's size wasn't varied for this case."], "reacting_bonds": {"site_and_mechanism": "the radical bonds to the F atom", "bonds_to_form": ["H233–F231"], "bonds_to_break": ["Si19–F231"]}, "outcome": "One saddle was found on the path.", "values": [{"quantity": "barrier", "definition": "The energy of the saddle less that of the path's start.", "eV": {"r²SCAN+rVV10": 1.56, "CCSD(T) on a cluster": 2.03, "HSE06-D3(BJ)": 1.63, "rev-vdW-DF2": 1.23, "RPBE": 1.21, "ωB97M-V": 1.76}, "agreement": "The slab's 4 methods with dispersion span 0.53 eV, or 34% of r²SCAN+rVV10's value.", "zero_point_term_to_add_eV": {"r²SCAN+rVV10": 0.01}}, {"quantity": "saddle's energy from the gas", "definition": "The energy of the saddle less that of the reactants apart. It's negative where the saddle lies below the gas's level.", "eV": {"r²SCAN+rVV10": 1.48, "CCSD(T) on a cluster": 2.04, "HSE06-D3(BJ)": 1.59, "rev-vdW-DF2": 1.14, "RPBE": 1.29, "ωB97M-V": 1.79}, "agreement": "The slab's 4 methods with dispersion agree on the sign, and span 0.65 eV, or 44% of r²SCAN+rVV10's value. RPBE, without dispersion, has the same sign as r²SCAN+rVV10.", "zero_point_term_to_add_eV": {"r²SCAN+rVV10": 0.03}}, {"quantity": "reverse barrier", "definition": "The energy of the saddle less that of the path's end.", "eV": {"r²SCAN+rVV10": 1.18, "CCSD(T) on a cluster": 1.56, "HSE06-D3(BJ)": 1.3, "rev-vdW-DF2": 1.05, "RPBE": 1.19, "ωB97M-V": 1.24}, "agreement": "The slab's 4 methods with dispersion span 0.25 eV, or 21% of r²SCAN+rVV10's value.", "zero_point_term_to_add_eV": {"r²SCAN+rVV10": -0.18}}, {"quantity": "largest rise", "definition": "Each method's own largest rise from one state to a later one, between the reactants and the products, among the states that it calculated. In r²SCAN+rVV10 it's from the path's start to the saddle.", "eV": {"r²SCAN+rVV10": 1.56, "CCSD(T) on a cluster": 2.04, "HSE06-D3(BJ)": 1.63, "rev-vdW-DF2": 1.23, "RPBE": 1.29, "ωB97M-V": 1.79}, "agreement": "The slab's 4 methods with dispersion span 0.56 eV, or 36% of r²SCAN+rVV10's value.", "zero_point_term_to_add_eV": {"r²SCAN+rVV10": 0.01}}, {"quantity": "adsorption energy", "definition": "The energy of the path's start less that of the reactants apart. It's negative where the gas binds, before it reacts. That state is only where the aimed path led.", "eV": {"r²SCAN+rVV10": -0.08, "CCSD(T) on a cluster": 0.01, "HSE06-D3(BJ)": -0.04, "rev-vdW-DF2": -0.09, "RPBE": 0.08, "ωB97M-V": 0.03}, "agreement": "The slab's 4 methods with dispersion lie on both sides of zero, and span 0.12 eV. RPBE, without dispersion, has the opposite sign to r²SCAN+rVV10.", "zero_point_term_to_add_eV": {"r²SCAN+rVV10": 0.02}}, {"quantity": "reaction energy", "definition": "The energy of the products apart less that of the reactants apart. It's negative where the step releases energy. The surface after was relaxed from this path's end, and may not be in its lowest form.", "eV": {"r²SCAN+rVV10": 0.74, "CCSD(T) on a cluster": 0.8, "HSE06-D3(BJ)": 0.69, "rev-vdW-DF2": 0.5, "RPBE": 0.32, "ωB97M-V": 0.89}, "agreement": "The slab's 4 methods with dispersion agree on the sign, and span 0.39 eV, or 53% of r²SCAN+rVV10's value. RPBE, without dispersion, has the same sign as r²SCAN+rVV10.", "zero_point_term_to_add_eV": {"r²SCAN+rVV10": 0.17}}, {"quantity": "reaction energy before anything leaves", "definition": "The energy of the path's end less that of the reactants apart.", "eV": {"r²SCAN+rVV10": 0.3, "CCSD(T) on a cluster": 0.48, "HSE06-D3(BJ)": 0.28, "rev-vdW-DF2": 0.09, "RPBE": 0.1, "ωB97M-V": 0.55}, "agreement": "The slab's 4 methods with dispersion agree on the sign, and span 0.46 eV, or 153% of r²SCAN+rVV10's value. RPBE, without dispersion, has the same sign as r²SCAN+rVV10.", "zero_point_term_to_add_eV": {"r²SCAN+rVV10": 0.21}}, {"quantity": "desorption energy of what leaves", "definition": "The energy of the products apart less that of the path's end. It includes the surface's relaxation afterwards, and no barrier to it was searched for.", "eV": {"r²SCAN+rVV10": 0.44, "CCSD(T) on a cluster": 0.32, "HSE06-D3(BJ)": 0.4, "rev-vdW-DF2": 0.41, "RPBE": 0.22, "ωB97M-V": 0.34}, "agreement": "The slab's 4 methods with dispersion agree on the sign, and span 0.10 eV, or 23% of r²SCAN+rVV10's value. RPBE, without dispersion, has the same sign as r²SCAN+rVV10.", "zero_point_term_to_add_eV": {"r²SCAN+rVV10": -0.04}}], "rate_constants": {"about": "log₁₀ of rates in s⁻¹ over one saddle at one site, by harmonic transition-state theory. Each takes its method's energies, and r²SCAN+rVV10's quantum vibrations of the atoms that the zero-point terms cover, with those under 50 cm⁻¹ raised to that. The spread is that of the methods with dispersion. It isn't the whole error, since tunnelling, other paths, anharmonic motion and the other atoms' entropy are left out. None is given where a barrier is too low for the theory, or from a molecule that the method binds by under 3kT. They haven't been checked against measurements, and aren't rates of growth or etching.", "tables": [{"of": "From the gas over the saddle. It's for a free site and an ideal gas at 1 Torr, and holds while adsorbed molecules mostly desorb again. None is given where they would mostly fill the site.", "rates": [{"celsius": 1100, "log10_per_second": {"r²SCAN+rVV10": 0.6, "CCSD(T) on a cluster": -1.5, "HSE06-D3(BJ)": 0.2, "rev-vdW-DF2": 1.8, "RPBE": 1.3, "ωB97M-V": -0.6}, "spread_in_decades": 3.3}, {"celsius": 1350, "log10_per_second": {"r²SCAN+rVV10": 1.5, "CCSD(T) on a cluster": -0.3, "HSE06-D3(BJ)": 1.1, "rev-vdW-DF2": 2.5, "RPBE": 2.1, "ωB97M-V": 0.5}, "spread_in_decades": 2.8}, {"celsius": 1600, "log10_per_second": {"r²SCAN+rVV10": 2.1, "CCSD(T) on a cluster": 0.6, "HSE06-D3(BJ)": 1.8, "rev-vdW-DF2": 3.0, "RPBE": 2.6, "ωB97M-V": 1.3}, "spread_in_decades": 2.4}]}, {"of": "Backwards from the path's end over the saddle. The molecule can desorb instead, so this doesn't rank gases by how readily they react.", "rates": [{"celsius": 1100, "log10_per_second": {"r²SCAN+rVV10": 9.1, "CCSD(T) on a cluster": null, "HSE06-D3(BJ)": 8.7, "rev-vdW-DF2": 9.6, "RPBE": null, "ωB97M-V": null}}]}]}, "states": {"about": "All of these are r²SCAN+rVV10's, unless a key names another method. An atom's number is its place in the cell, and a bonded neighbour is any atom within about 1.3 times the sum of the covalent radii, which at a saddle can be a mere contact. Energies count from the surface before the step, with any arriving gas far away. An imaginary wavenumber is from DFT's curvature along a direction that the optimiser's model gave, so its size is a lower limit. Stiff vibrations are the harmonic ones above 1300 cm⁻¹, of the atoms around the reacting bonds alone. Atoms' moments are Hirshfeld's. A slab's gap and edges are those of the whole thin slab at its k-points, surface states and underside included, so they aren't the material's own. Those points omit Γ, so they can overstate even the slab's gap, and serve only to compare states. Where a molecule has no bound empty level, its LUMO is a state of its box. The dipole is the whole cell's, and is positive where its positive end is on top.", "in_order": [{"state": "the surface before the step", "is": "a minimum", "lengths_Å": {"Si19–F231": 1.62}, "stiff_vibrations_per_cm": [3009, 3009], "bonded_neighbours_Å": {"Si19": "F231 1.62, C3 1.85, C2 1.85, C47 1.86", "F231": "Si19 1.62"}, "bader_charges_e": {"Si19": 3.04, "F231": -0.89}, "gap_eV": {"r²SCAN+rVV10": 3.29, "HSE06-D3(BJ)": 3.9}, "band_edges_from_the_vacuum_eV": {"r²SCAN+rVV10": {"highest_filled": -4.58, "lowest_empty": -1.29}, "HSE06-D3(BJ)": {"highest_filled": -4.98, "lowest_empty": -1.09}}, "dipole_e_Å": 2.44}, {"state": "the arriving gas", "is": "an atom of H", "bonded_neighbours_Å": {"H233": "none"}, "bader_charges_e": {"H233": 0.0}, "moments_muB": {"molecule": 1.0, "H233": 1.0}}, {"state": "the path's start", "is": "a minimum", "energy_eV": -0.08, "lengths_Å": {"H233–F231": 2.74, "Si19–F231": 1.62}, "stiff_vibrations_per_cm": [3007, 3008], "bonded_neighbours_Å": {"Si19": "F231 1.62, C2 1.85, C3 1.85, C47 1.86", "F231": "Si19 1.62", "H233": "none"}, "bader_charges_e": {"Si19": 3.04, "F231": -0.9, "H233": 0.0}, "moments_muB": {"cell": 1.0, "H233": 0.87}, "gap_eV": {"r²SCAN+rVV10": 2.2, "HSE06-D3(BJ)": 3.67}, "dipole_e_Å": 2.42}, {"state": "the saddle", "is": "a saddle", "energy_eV": 1.48, "lengths_Å": {"H233–F231": 1.09, "Si19–F231": 2.08}, "angles_deg": {"Si19–F231–H233": 169}, "imaginary_wavenumber_per_cm": 595, "stiff_vibrations_per_cm": [3021, 3021], "bonded_neighbours_Å": {"Si19": "C3 1.85, C2 1.85, C47 1.86, F231 2.08", "F231": "H233 1.09, Si19 2.08", "H233": "F231 1.09"}, "bader_charges_e": {"Si19": 2.65, "F231": -0.81, "H233": 0.3}, "moments_muB": {"cell": 1.0, "H233": 0.38, "Si19": 0.24, "F231": 0.12}, "gap_eV": {"r²SCAN+rVV10": 1.41, "HSE06-D3(BJ)": 1.64}, "dipole_e_Å": 2.32}, {"state": "the path's end", "is": "a minimum", "energy_eV": 0.3, "lengths_Å": {"H233–F231": 0.96, "Si19–F231": 3.29}, "stiff_vibrations_per_cm": [3019, 3019, 3299], "bonded_neighbours_Å": {"Si19": "C2 1.86, C3 1.86, C47 1.87", "F231": "H233 0.96", "H233": "F231 0.96"}, "bader_charges_e": {"Si19": 2.19, "F231": -0.75, "H233": 0.62}, "moments_muB": {"cell": 1.0, "Si19": 0.45, "H233": 0.11}, "gap_eV": {"r²SCAN+rVV10": 1.76, "HSE06-D3(BJ)": 2.19}, "dipole_e_Å": 2.31}, {"state": "the surface after the step", "is": "a minimum", "stiff_vibrations_per_cm": [3015, 3015], "bonded_neighbours_Å": {"Si19": "C2 1.87, C3 1.87, C47 1.88"}, "bader_charges_e": {"Si19": 2.14}, "moments_muB": {"cell": 1.0, "Si19": 0.58}, "gap_eV": {"r²SCAN+rVV10": 1.86, "HSE06-D3(BJ)": 2.3}, "band_edges_from_the_vacuum_eV": {"r²SCAN+rVV10": {"highest_filled": -3.76, "lowest_empty": -1.9}, "HSE06-D3(BJ)": {"highest_filled": -4.06, "lowest_empty": -1.76}}, "dipole_e_Å": 2.49}, {"state": "the leaving gas", "is": "a molecule of HF", "lengths_Å": {"H233–F231": 0.92}, "stiff_vibrations_per_cm": [4096], "bonded_neighbours_Å": {"F231": "H233 0.92", "H233": "F231 0.92"}, "bader_charges_e": {"F231": -0.72, "H233": 0.72}, "homo_lumo_gap_eV": {"r²SCAN+rVV10": 9.74, "HSE06-D3(BJ)": 10.74}}]}, "structures": {"about": "Positions in Å of the reacting groups and the atoms that hold them, with the vacuum along +z. The slab is periodic in its plane, so two bonded atoms may be printed a cell apart. The minima and saddles are r²SCAN+rVV10's.", "the path's start": "C2 4.61 9.74 13.12; C3 7.68 9.74 13.12; Si19 6.15 8.90 12.51; C47 6.15 8.87 10.64; F231 6.15 7.41 13.12; H233 6.10 4.68 13.40", "the saddle": "C2 4.61 9.73 13.13; C3 7.69 9.73 13.13; Si19 6.15 8.93 12.49; C47 6.15 8.88 10.63; F231 6.14 7.10 13.49; H233 6.12 6.27 14.18", "the path's end": "C2 4.61 9.73 13.13; C3 7.69 9.73 13.13; Si19 6.15 8.90 12.49; C47 6.15 8.88 10.62; F231 6.15 5.84 13.71; H233 6.15 6.74 13.39"}, "run_times": ["relaxations with the learned potential PET-MAD and D3(BJ) (232 atoms): 86 s on 8 vCPUs (AMD EPYC).", "search for the step's paths with the learned potential PET-MAD and D3(BJ), 2 runs (233 atoms): 4,002 to 9,116 s each on 16 vCPUs (AMD EPYC).", "search for the lowest product with the learned potential PET-MAD and D3(BJ), 2 runs (233 atoms): 210 to 277 s each on 16 vCPUs (AMD EPYC).", "r²SCAN+rVV10 relaxation in our DFT code, with the learned potential PET-MAD choosing the steps, 3 runs (231 to 232 atoms): 106 to 445 s each on 16 vCPUs (AMD EPYC).", "r²SCAN+rVV10 single point in our DFT code, with a search for lower electronic states, 6 runs (231 to 233 atoms): 234 to 353 s each on 16 vCPUs (AMD EPYC).", "r²SCAN+rVV10 relaxation of a molecule in our DFT code, with the learned potential PET-MAD choosing the steps, 3 runs (1 to 2 atoms): 16 to 53 s each on 8 vCPUs (AMD EPYC, Intel Xeon).", "r²SCAN+rVV10 single point of a molecule in our DFT code, with a search for lower electronic states, 3 runs (1 to 2 atoms): 11 to 44 s each on 8 vCPUs (AMD EPYC, Intel Xeon).", "rev-vdW-DF2 single point of a molecule in our DFT code, with a search for lower electronic states, 3 runs (1 to 2 atoms): 13 to 23 s each on 8 vCPUs (AMD EPYC).", "RPBE single point of a molecule in our DFT code, with a search for lower electronic states, 3 runs (1 to 2 atoms): 10 to 16 s each on 8 vCPUs (AMD EPYC).", "HSE06-D3(BJ) single point of a molecule in our DFT code, with a search for lower electronic states, 3 runs (1 to 2 atoms): 15 to 18 s each on 8 vCPUs (AMD EPYC).", "ωB97M-V single point of a molecule in our DFT code, with a search for lower electronic states, 3 runs (1 to 2 atoms): 33 to 52 s each on 8 vCPUs (AMD EPYC).", "rev-vdW-DF2 single point in our DFT code, with a search for lower electronic states, 2 runs (231 to 232 atoms): 136 to 180 s each on 16 vCPUs (AMD EPYC).", "RPBE single point in our DFT code, with a search for lower electronic states, 2 runs (231 to 232 atoms): 118 to 226 s each on 16 vCPUs (AMD EPYC, Intel Xeon).", "HSE06-D3(BJ) single point in our DFT code, with a search for lower electronic states, 2 runs (231 to 232 atoms): 35 s each on one H200.", "ωB97M-V single point in our DFT code, with a search for lower electronic states, 2 runs (231 to 232 atoms): 83 to 89 s each on one H200.", "r²SCAN+rVV10 force constants by finite differences in our DFT code, 6 runs (231 to 233 atoms): 972 to 4,574 s each on 16 vCPUs (AMD EPYC, Intel Xeon).", "r²SCAN+rVV10 force constants by finite differences in our DFT code, 3 runs (1 to 2 atoms): 34 to 47 s each on 8 vCPUs (AMD EPYC).", "r²SCAN+rVV10 search for saddles and their ends in our DFT code, with the learned potential PET-MAD choosing the steps (233 atoms): 8,659 s on 16 vCPUs (Intel Xeon).", "rev-vdW-DF2 single points on 4 structures in our DFT code, with a search for lower electronic states (233 atoms): 1,900 s on 16 vCPUs (Intel Xeon).", "RPBE single points on 4 structures in our DFT code, with a search for lower electronic states (233 atoms): 1,440 s on 16 vCPUs (Intel Xeon).", "HSE06-D3(BJ) single points on 4 structures in our DFT code, with a search for lower electronic states (233 atoms): 107 s on one H100.", "ωB97M-V single points on 4 structures in our DFT code, with a search for lower electronic states (233 atoms): 353 s on one H100.", "single points of a molecule or a capped cluster in HSE06-D3(BJ), ωB97M-V, r²SCAN+rVV10, in a triple-zeta basis, in our DFT code, 7 runs (1 to 15 atoms): 3 to 19 s each on 8 vCPUs (AMD EPYC, Intel Xeon).", "CCSD(T) of a molecule or a capped cluster in a triple-zeta basis, with MP2 in a quadruple-zeta one, in our DFT code, 7 runs (1 to 15 atoms): 2 to 162 s each on 8 vCPUs (AMD EPYC, Intel Xeon)."]}